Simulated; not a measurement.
{"formula": "Cs3RbCd2Pb2", "space_group": "Pm", "property": "orbital make-up of the electronic states", "method": {"name": "r²SCAN, with Löwdin's projections of the states", "program": "our DFT code", "known_error": "In our tests on 61 crystals, our DFT code and VASP agreed within 0.05 eV on a centre and 1 point on a share nine times in ten, but another choice of orbitals often changes a share by 10 to 60% of itself, and typically moves a centre by 0.1 eV, or by 0.3 for an early metal's d and 0.7 for a metal's p."}, "notes": ["Our DFT code projects the states on free atoms' orbitals, made orthogonal by Löwdin's method, and our own script averages over energy, so counts and shares are approximate.", "A shell's centre is the mean energy of the middle 80% of its filled states, over all its element's atoms, and its marks are the means around their 10% and 90% points. Its count includes its share of the bonds, so a formally empty shell has one too.", "In our tests against measurement (in arXiv:1505.05245 and arXiv:2007.11150), r²SCAN put the d states of Zn and Cd 1.6 to 3.2 eV too high.", "Energies are from the valence-band top, and states are counted down to −17 eV. A shell may have gaps between its marks, so its centre is a mean and needn't be a level. Weight in a distant band can pull a mark far out, and the centre too.", "The shares of the highest filled and the lowest empty state are means over any states that are degenerate with them. Those within 0.3 eV can differ, since a flatter band nearby can outweigh that state.", "The empty d shell of Cs isn't projected on, so the other atoms' shares take in part of that weight.", "These states are calculated without spin–orbit coupling, which would split Cs 5p, Pb 6p and Rb 4p.", "The remaining notes are on the crystal's structure and ground state.", "Without spin–orbit coupling, the gap in r²SCAN of a compound of Pb, Bi or Po can be far wider than the real one, as it is in PbTe and Bi₂Te₃."], "caution": "Some of these results are doubtful; see the notes after them.", "values": {"filled_shells": {"Cs 5p": {"electrons_per_atom": 6.0, "centre_eV": -10.2, "lower_mark_eV": -10.5, "upper_mark_eV": -9.9}, "Rb 4p": {"electrons_per_atom": 6.0, "centre_eV": -12.83, "lower_mark_eV": -12.9, "upper_mark_eV": -12.8}, "Cd 4d": {"electrons_per_atom": 10.0, "centre_eV": -8.79, "lower_mark_eV": -9.1, "upper_mark_eV": -8.5}, "Pb 6s": {"electrons_per_atom": 1.8, "centre_eV": -7.86, "lower_mark_eV": -9.5, "upper_mark_eV": -5.4}, "Pb 6p": {"electrons_per_atom": 3.9, "centre_eV": -0.88, "lower_mark_eV": -3.2, "upper_mark_eV": -0.1}}, "shares_within_0.3_eV_of_the_valence_band_top_percent": {"Pb 6p": 79, "Cd 4d": 1, "the rest": 21}, "shares_within_0.3_eV_of_the_conduction_band_bottom_percent": {"Pb 6p": 18, "Pb 6s": 1, "the rest": 81}, "shares_of_the_highest_filled_state_percent": {"Pb 6p": 75, "Cd 4d": 1, "the rest": 25}, "shares_of_the_lowest_empty_state_percent": {"Pb 6p": 20, "Pb 6s": 2, "the rest": 78}}, "structure": {"cell": {"a": 7.313, "b": 7.031, "c": 7.633, "beta": 107.31}, "sites": [["Cs", "1a", 0, 0, 0], ["Cs", "1a", 0.3471, 0, 0.6719], ["Cs", "1b", 0.0613, 0.5, 0.3555], ["Rb", "1b", 0.7202, 0.5, 0.6876], ["Cd", "2c", 0.5298, 0.2488, 0.184], ["Pb", "1a", 0.7806, 0, 0.4389], ["Pb", "1b", 0.2955, 0.5, 0.9181]], "relaxed_in": "r²SCAN", "starting_structure": "a calculated one from the Open Quantum Materials Database"}, "ground_state": {"method": "r²SCAN", "program": "our DFT code", "energy_above_hull_meV_per_atom": 2, "magnetic_order": "none"}, "notes_on_the_results": {"notes": ["The highest energy at which Cs 5p holds most of the states is −9.84 eV, and the next band begins 0.25 eV above that. The highest energy at which Rb 4p holds most of the states is −12.79 eV, and the next band begins 2.25 eV above that.", "The rest of the states lies in shells that aren't named, such as most elements' outer s, or in no orbital, as between the atoms. At the conduction-band bottom it is so large that the named shells are a poor description. Most metals' empty p shells aren't projected on, so their neighbours' counts and shares take in part of that weight."]}, "run_times": {"this_property": ["Our DFT code, r²SCAN single point with density of states (8 atoms, 80 k-points, 8×8×8 k-mesh for the density of states): 2.0 min on 16 vCPUs (Intel Xeon)."]}}